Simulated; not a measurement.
{"material": "amorphous HfZnO₃ on 4H-SiC", "family": "amorphous insulators on GaN and silicon carbide", "design": {"channel": "4H-SiC", "host": "Hf", "guest": "Zn", "share": 0.5, "nitrogen": 0}, "what": "one cell of amorphous HfZnO₃", "formula": "Hf23Zn23O69", "method": "Quenched from the melt with the learned potential PET-MAD, which also gave the vibrations, and relaxed with its cell in r²SCAN (our DFT code). The gap with vibrations is from one snapshot, so its difference from the gap at rest is noisy. A gap is at Γ. It passes over one filled level for every 20 anions, and up to as many empty ones that are spread over fewer than ten atoms. The optical permittivity is from r²SCAN in VASP.", "check_against_measurements": {"summary": "Barriers for holes were compared with 18 photoemission values from three groups, mostly of simple oxides on GaN. A change of insulator within one group's values was 0.63 eV off, against 1.03 eV for predicting no change, but among the metal oxides alone it was hardly better than predicting no change. Barriers for electrons failed the same check (1.6 eV off, no better than no change), and oxynitrides, the interface's own dipole and the other properties are unchecked.", "properties": {"barrier for holes": {"bar": "missed, with an error in a change of 0.63 eV, where 0.5 was allowed and predicting no change gives 1.03", "least_change_taken_as_resolved": "0.65 eV"}}, "failed": {"barrier for electrons": "an error in a change of 1.63 eV, against a bar of 0.50 and 1.60 for predicting no change"}}, "known_limit": "Against 12 measured cases on GaN and SiC, ten of this method's conduction edges were within about 0.8 eV, as often high as low. MgO's was about 3 eV too low, and that of an oxide of Al and Ti 1.5 eV too high. So a change in the barrier for electrons between insulators was no better than predicting none.", "caveats": ["By our own rule, a cell is partly crystallised if its cations' strongest Bragg peak is over half a perfect crystal's. Glassy ones have 0.15 to 0.4 of it, and some lie between.", "The hybrid's gaps of these glasses can miss those of real films by about 2 eV either way. Silica's is 9.9 eV against a measured 8.9 (Afanas'ev and Stesmans, 2000), and MgO's barriers on GaN are 2.3 eV for holes and 0.1 for electrons, against a measured 1.2 and 2.8 (Supardan and colleagues, 2019)."], "quench_ps": 15.0, "partly_crystallised": false, "density_g_cm3": 7.761, "optical_permittivity_zz": 4.04, "gap_ev": {"r2scan": 3.369, "hse06": 4.54, "dielectric_dependent_pbe0": 5.253, "dielectric_dependent_pbe0_with_vibrations": 4.939}, "cations": {"Hf": {"anions_around": 6.217, "median_bond_angstrom": 2.107}, "Zn": {"anions_around": 4.13, "median_bond_angstrom": 1.984}}, "largest_force_left_ev_angstrom": 0.036, "structure_from_learned_potential": {"lattice_angstrom": [[11.285, 0.0, 0.0], [0.0, 11.285, 0.0], [0.0, 0.0, 11.285]], "sites_fractional": [["O", 0.6434, 0.7456, 0.1026], ["O", 0.9138, 0.233, 0.8911], ["O", 0.7598, 0.9105, 0.6067], ["O", 0.0917, 0.9543, 0.2772], ["Hf", 0.0185, 0.8878, 0.1353], ["Hf", 0.3789, 0.9043, 0.4542], ["Hf", 0.6089, 0.1123, 0.93], ["Hf", 0.0941, 0.2308, 0.7242], ["O", 0.0068, 0.4792, 0.2966], ["Zn", 0.4178, 0.7817, 0.1999], ["O", 0.6566, 0.6716, 0.5933], ["Zn", 0.9731, 0.4995, 0.7115], ["Zn", 0.7732, 0.3238, 0.8616], ["O", 0.7155, 0.6777, 0.8675], ["Hf", 0.5036, 0.3926, 0.6272], ["Zn", 0.1859, 0.3898, 0.9365], ["Hf", 0.4767, 0.7138, 0.6635], ["O", 0.1832, 0.3372, 0.5894], ["O", 0.7527, 0.0597, 0.0351], ["Hf", 0.2789, 0.2293, 0.4885], ["O", 0.0601, 0.0591, 0.8146], ["Hf", 0.8326, 0.4438, 0.2732], ["O", 0.8471, 0.8692, 0.1798], ["Hf", 0.737, 0.5504, 0.7134], ["O", 0.3623, 0.0778, 0.3792], ["O", 0.3385, 0.3814, 0.3831], ["Hf", 0.2025, 0.9353, 0.6953], ["Zn", 0.8424, 0.607, 0.9639], ["O", 0.1562, 0.8717, 0.0197], ["O", 0.3593, 0.3965, 0.0257], ["O", 0.9456, 0.2167, 0.6316], ["O", 0.8363, 0.478, 0.8438], ["O", 0.6721, 0.3555, 0.6851], ["Hf", 0.6153, 0.0119, 0.6703], ["O", 0.0019, 0.0497, 0.0464], ["O", 0.6976, 0.8136, 0.3642], ["O", 0.5803, 0.8356, 0.7529], ["O", 0.0801, 0.3932, 0.0674], ["O", 0.2378, 0.1238, 0.6531], ["Zn", 0.997, 0.7412, 0.588], ["Zn", 0.6541, 0.2999, 0.1238], ["Zn", 0.7755, 0.8161, 0.7499], ["O", 0.0315, 0.7214, 0.2117], ["Zn", 0.3562, 0.1783, 0.7806], ["O", 0.5873, 0.9241, 0.9743], ["O", 0.2137, 0.9332, 0.5068], ["O", 0.462, 0.7187, 0.4727], ["O", 0.4578, 0.116, 0.0199], ["Zn", 0.2166, 0.0781, 0.2742], ["O", 0.5541, 0.4821, 0.4615], ["Zn", 0.4051, 0.9586, 0.9982], ["Hf", 0.5623, 0.7495, 0.9337], ["Zn", 0.3683, 0.531, 0.131], ["O", 0.455, 0.6076, 0.2602], ["O", 0.3891, 0.7915, 0.0291], ["O", 0.4079, 0.6924, 0.8338], ["O", 0.5117, 0.2471, 0.2163], ["O", 0.0339, 0.9191, 0.6273], ["Zn", 0.6189, 0.5872, 0.1477], ["Hf", 0.6337, 0.6561, 0.4244], ["O", 0.8447, 0.4617, 0.5961], ["Zn", 0.1476, 0.7622, 0.3386], ["O", 0.2133, 0.222, 0.8813], ["Hf", 0.7995, 0.2816, 0.5683], ["O", 0.5459, 0.9625, 0.5074], ["O", 0.2913, 0.9841, 0.8587], ["O", 0.2246, 0.6149, 0.0904], ["O", 0.8844, 0.0493, 0.4046], ["Zn", 0.5179, 0.3662, 0.3346], ["O", 0.5173, 0.5758, 0.0056], ["O", 0.1609, 0.7814, 0.7876], ["O", 0.3699, 0.5408, 0.6051], ["Zn", 0.0688, 0.5175, 0.4448], ["Hf", 0.4221, 0.4961, 0.8773], ["O", 0.2058, 0.6068, 0.3858], ["O", 0.9923, 0.8025, 0.4289], ["Hf", 0.3634, 0.5559, 0.4199], ["O", 0.4125, 0.3498, 0.7759], ["O", 0.7354, 0.0716, 0.7988], ["O", 0.553, 0.5426, 0.7475], ["O", 0.4453, 0.2492, 0.5539], ["Hf", 0.1697, 0.0635, 0.9645], ["Hf", 0.6786, 0.9224, 0.1424], ["Zn", 0.3728, 0.2416, 0.0979], ["Hf", 0.7248, 0.9732, 0.4436], ["Hf", 0.0431, 0.9867, 0.4583], ["Hf", 0.0514, 0.5609, 0.1254], ["O", 0.8324, 0.2827, 0.1654], ["O", 0.0193, 0.6515, 0.9688], ["O", 0.8644, 0.534, 0.1165], ["Zn", 0.211, 0.494, 0.6811], ["Hf", 0.8874, 0.0499, 0.9001], ["O", 0.5072, 0.1016, 0.7776], ["O", 0.1334, 0.1446, 0.4169], ["Zn", 0.873, 0.7477, 0.3111], ["O", 0.8881, 0.6797, 0.7087], ["O", 0.695, 0.1322, 0.5543], ["O", 0.0812, 0.582, 0.5982], ["O", 0.3048, 0.8251, 0.3158], ["O", 0.8051, 0.3103, 0.3955], ["Hf", 0.2407, 0.7212, 0.9407], ["Zn", 0.8245, 0.1646, 0.2893], ["O", 0.6504, 0.444, 0.2231], ["O", 0.6394, 0.2865, 0.9559], ["O", 0.2511, 0.5424, 0.8594], ["Zn", 0.952, 0.2908, 0.0449], ["O", 0.8829, 0.8753, 0.8776], ["O", 0.684, 0.0577, 0.2807], ["Zn", 0.5042, 0.0866, 0.278], ["Zn", 0.9981, 0.7601, 0.8348], ["O", 0.0839, 0.3969, 0.7866], ["O", 0.7883, 0.5986, 0.3565], ["O", 0.5108, 0.9262, 0.214], ["O", 0.3621, 0.8494, 0.6384], ["O", 0.2392, 0.1308, 0.1176]]}, "structure_after_r2scan": {"lattice_angstrom": [[11.484, -0.13, -0.042], [-0.13, 11.046, 0.265], [-0.042, 0.265, 11.331]], "sites_fractional": [["O", 0.6435, 0.7462, 0.1025], ["O", 0.926, 0.2363, 0.9038], ["O", 0.7567, 0.9143, 0.6135], ["O", 0.0916, 0.9503, 0.2673], ["Hf", 0.0152, 0.884, 0.1287], ["Hf", 0.3794, 0.9024, 0.4499], ["Hf", 0.6138, 0.1198, 0.9254], ["Hf", 0.0922, 0.2344, 0.7124], ["O", 0.007, 0.4713, 0.301], ["Zn", 0.41, 0.7845, 0.1962], ["O", 0.6596, 0.6729, 0.5975], ["Zn", 0.9694, 0.5065, 0.7122], ["Zn", 0.7987, 0.3352, 0.9122], ["O", 0.7132, 0.6815, 0.8687], ["Hf", 0.4951, 0.3931, 0.6321], ["Zn", 0.1728, 0.3867, 0.9329], ["Hf", 0.4792, 0.7144, 0.6646], ["O", 0.1595, 0.3384, 0.5543], ["O", 0.7559, 0.0604, 0.0299], ["Hf", 0.2738, 0.2314, 0.477], ["O", 0.0532, 0.0618, 0.8103], ["Hf", 0.8352, 0.4467, 0.2745], ["O", 0.8471, 0.8683, 0.1774], ["Hf", 0.7303, 0.5458, 0.7205], ["O", 0.3633, 0.0794, 0.3741], ["O", 0.3434, 0.383, 0.3766], ["Hf", 0.2057, 0.9339, 0.6839], ["Zn", 0.8468, 0.6186, 0.9642], ["O", 0.1502, 0.8728, 0.0123], ["O", 0.3539, 0.3948, 0.0297], ["O", 0.9343, 0.2215, 0.6429], ["O", 0.8414, 0.487, 0.8487], ["O", 0.6611, 0.3614, 0.6812], ["Hf", 0.6123, 0.0152, 0.6703], ["O", 0.0049, 0.0592, 0.0463], ["O", 0.7009, 0.8171, 0.3666], ["O", 0.5754, 0.8383, 0.7542], ["O", 0.081, 0.382, 0.0728], ["O", 0.2292, 0.1282, 0.6447], ["Zn", 0.9955, 0.7385, 0.5841], ["Zn", 0.6555, 0.2933, 0.1346], ["Zn", 0.7822, 0.8175, 0.7553], ["O", 0.0316, 0.7159, 0.2089], ["Zn", 0.3551, 0.1746, 0.7741], ["O", 0.586, 0.9286, 0.9745], ["O", 0.2159, 0.9327, 0.4992], ["O", 0.4685, 0.7193, 0.4714], ["O", 0.4673, 0.12, 0.0161], ["Zn", 0.2207, 0.0729, 0.2646], ["O", 0.5476, 0.4828, 0.464], ["Zn", 0.4059, 0.9649, 0.9831], ["Hf", 0.5613, 0.7519, 0.9337], ["Zn", 0.3635, 0.5234, 0.136], ["O", 0.4524, 0.6058, 0.2569], ["O", 0.3848, 0.7948, 0.0253], ["O", 0.4078, 0.6911, 0.8339], ["O", 0.5085, 0.2486, 0.2177], ["O", 0.0387, 0.9192, 0.62], ["Zn", 0.6104, 0.585, 0.1521], ["Hf", 0.6373, 0.6555, 0.4306], ["O", 0.8383, 0.4697, 0.6034], ["Zn", 0.1436, 0.7501, 0.3378], ["O", 0.2086, 0.2255, 0.8693], ["Hf", 0.7923, 0.2886, 0.577], ["O", 0.5452, 0.9598, 0.509], ["O", 0.291, 0.9923, 0.8479], ["O", 0.2248, 0.6119, 0.0975], ["O", 0.8859, 0.0453, 0.4104], ["Zn", 0.5168, 0.3705, 0.3322], ["O", 0.5159, 0.5744, 0.0076], ["O", 0.1637, 0.7807, 0.7853], ["O", 0.3646, 0.5419, 0.6056], ["Zn", 0.0863, 0.4783, 0.4566], ["Hf", 0.4179, 0.4955, 0.8823], ["O", 0.2039, 0.5924, 0.386], ["O", 0.994, 0.7985, 0.4229], ["Hf", 0.3636, 0.5625, 0.4177], ["O", 0.4097, 0.3488, 0.7842], ["O", 0.7359, 0.0763, 0.7946], ["O", 0.5479, 0.5438, 0.7504], ["O", 0.4278, 0.2486, 0.5658], ["Hf", 0.167, 0.0632, 0.9549], ["Hf", 0.68, 0.9225, 0.1449], ["Zn", 0.3785, 0.2359, 0.0943], ["Hf", 0.7224, 0.9748, 0.4475], ["Hf", 0.0461, 0.9821, 0.4461], ["Hf", 0.0544, 0.5509, 0.1293], ["O", 0.8363, 0.2831, 0.1698], ["O", 0.0328, 0.6497, 0.9683], ["O", 0.8702, 0.5385, 0.1161], ["Zn", 0.2086, 0.524, 0.6889], ["Hf", 0.8854, 0.0551, 0.8927], ["O", 0.5105, 0.1055, 0.7757], ["O", 0.1364, 0.1434, 0.3982], ["Zn", 0.8746, 0.7447, 0.3096], ["O", 0.8917, 0.6858, 0.7128], ["O", 0.6893, 0.1371, 0.5492], ["O", 0.08, 0.5856, 0.5943], ["O", 0.3031, 0.8144, 0.319], ["O", 0.8075, 0.3136, 0.4044], ["Hf", 0.2361, 0.7199, 0.9437], ["Zn", 0.827, 0.1693, 0.3017], ["O", 0.6534, 0.4401, 0.2286], ["O", 0.6487, 0.2933, 0.9653], ["O", 0.2482, 0.5428, 0.8651], ["Zn", 0.9718, 0.2484, 0.0718], ["O", 0.8899, 0.8732, 0.8911], ["O", 0.6863, 0.0611, 0.28], ["Zn", 0.5075, 0.0832, 0.277], ["Zn", 0.0026, 0.7647, 0.8321], ["O", 0.09, 0.4023, 0.7706], ["O", 0.7847, 0.5972, 0.3572], ["O", 0.515, 0.9211, 0.2201], ["O", 0.3609, 0.8467, 0.6331], ["O", 0.2464, 0.1196, 0.1049]]}, "run_times": ["r²SCAN and HSE06 on the channel's crystal in our DFT code (8 atoms): 8 s on 16 vCPUs (Intel Xeon).", "melt, quench and vibrations of the glass with PET-MAD, 6 runs (115 atoms): 2,592 to 3,859 s each on 4 vCPUs (AMD EPYC).", "r²SCAN relaxation of the glass in our DFT code, 6 runs (115 atoms): 152 to 586 s each on 16 vCPUs (AMD EPYC, Intel Xeon).", "levels of the glass in our DFT code, once with HSE06 and twice with dielectric-dependent PBE0, 6 runs (115 atoms): 566 to 1,072 s each on 16 vCPUs (AMD EPYC, Intel Xeon).", "melt and quench of the insulator on the channel with PET-MAD, 10 runs (285 atoms): 854 to 1,776 s each on 16 vCPUs (AMD EPYC, Intel Xeon).", "r²SCAN relaxation of the stack in our DFT code, 10 runs (381 atoms): 291 to 664 s each on 16 vCPUs (Intel Xeon)."]}